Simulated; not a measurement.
{"formula": "YRhIrSi2", "space_group": "I-4m2", "property": "relaxed structure and formation energy", "method": {"name": "r²SCAN", "program": "dft", "known_error": "On alloys and other crystals with few anions or none in our tests, it missed measured formation enthalpies by 0.05 eV per atom and volumes by 1.5% on average. Its competing phases and elements may have used any of our builds. Put on one zero, their energies agreed within 0.13 meV per atom in nine of ten, but about one magnetic run in fifty ended in another state."}, "notes": ["A learned potential took the relaxation's first steps, and DFT finished it. No distortion of lower symmetry was looked for, except any that an order of spins or orbitals brings, so the crystal may be unstable against one.", "The values with spin–orbit coupling rest on a further run, with no atom moved. All the others leave it out.", "The hull is built from a list of measured and predicted phases of these elements, in the same method. Most of those were relaxed by a learned potential and then loosely by DFT, which in a few left the potential's cell as it was.", "In our tests the cohesive energies of 22 transition metals missed by 0.4 eV per atom on average, and a compound carries its elements' errors in proportion.", "The states at the Fermi level are averaged over about 0.1 eV.", "The formation energy is relative to hcp Y (ferromagnetic in r²SCAN, unlike the real metal; the moments lower that metal by about 40 meV per Y atom), fcc Rh, fcc Ir and diamond Si.", "Our list of phases has no other structure of this formula, so none was compared."], "structure": {"cell": {"a": 4.05, "c": 9.95}, "sites": [["Y", "2a", 0, 0, 0], ["Rh", "2c", 0, 0.5, 0.25], ["Ir", "2d", 0, 0.5, 0.75], ["Si", "4e", 0, 0, 0.3775]], "relaxed_in": "r²SCAN", "before_relaxation": {"source": "a calculated one from the Open Quantum Materials Database", "space_group": "I-4m2", "cell": {"a": 4.071, "c": 10}, "sites": [["Y", "2a", 0, 0, 0], ["Rh", "2c", 0, 0.5, 0.25], ["Ir", "2d", 0, 0.5, 0.75], ["Si", "4e", 0, 0, 0.3787]]}}, "values": {"formation_energy_eV_per_atom": -1.191, "energy_above_hull_meV_per_atom": 0, "cohesive_energy_eV_per_atom": 6.39, "band_gap_eV": 0.0, "states_at_fermi_level_per_eV_per_atom": 0.39, "unenhanced_sommerfeld_coefficient_mJ_per_K2_per_mol_of_atoms": 0.91, "density_g_per_cm3": 8.96, "volume_Å3_per_atom": 16.32, "magnetic_order": "none", "formation_energy_with_spin_orbit_eV_per_atom": -1.182, "band_gap_with_spin_orbit_eV": 0.0, "states_at_fermi_level_with_spin_orbit_per_eV_per_atom": 0.38, "dimensions_of_bonding": 3, "is_polar": false, "nearest_neighbours_Å": {"Ir–Si": 2.39, "Rh–Si": 2.39, "Y–Si": 3.11}, "neighbours": {"Y": "8 Si at 3.11 Å, 4 Rh at 3.21 Å and 4 Ir at 3.21 Å", "Rh": "4 Si at 2.39 Å, 4 Ir at 2.86 Å and 4 Y at 3.21 Å", "Ir": "4 Si at 2.39 Å, 4 Rh at 2.86 Å and 4 Y at 3.21 Å", "Si": "2 Rh at 2.39 Å, 2 Ir at 2.39 Å, 1 Si at 2.44 Å and 4 Y at 3.11 Å"}, "lowest_mixture_of_other_formulas": [{"formula": "Y2RhIr3Si4", "space_group": "P-4m2", "share_of_atoms": 0.5, "formation_energy_eV_per_atom": -1.183, "structure_is_by_analogy": true}, {"formula": "Y2Rh3IrSi4", "space_group": "P-4m2", "share_of_atoms": 0.5, "formation_energy_eV_per_atom": -1.192, "structure_is_by_analogy": true}], "energy_above_that_mixture_meV_per_atom": -3}, "notes_on_the_results": {"notes": ["The relaxed crystal is itself among the listed phases, one built by analogy with a form of TbRhIrSi₂.", "No lower state came from starting with parallel or opposed spins."]}, "run_times": {"relaxation_and_ground_state": ["The learned potential PET-MAD, first guess at the structure, which DFT may not use (5 atoms): 16 s on 4 vCPUs (AMD EPYC).", "r²SCAN single point, 10 runs: from 6 s (5 atoms, 400 k-points, light settings) to 21 s (10 atoms, 200 k-points, spin-polarised, light settings) on 4 vCPUs (AMD EPYC), summing to 1.8 min.", "r²SCAN single point (10 atoms, 288 k-points, spin-polarised, light settings): 17 s on 16 vCPUs (AMD EPYC).", "r²SCAN relaxation (5 atoms, 512 k-points, 6 steps): 15 s on 4 vCPUs (AMD EPYC).", "r²SCAN single point with band energies (5 atoms, 512 k-points, bands at 284 k-points): 19 s on 4 vCPUs (AMD EPYC).", "r²SCAN single point with density of states (5 atoms, 243 k-points, 1,944-point k-mesh for the density of states): 12 s on 4 vCPUs (AMD EPYC).", "r²SCAN+SOC single point with density of states (5 atoms, 243 k-points, 1,944-point k-mesh for the density of states): 10 s on 16 vCPUs (AMD EPYC).", "Together these used 18 vCPU-minutes."]}}